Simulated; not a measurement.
{"formula": "Ca8Mg2Al", "space_group": "Imm2", "property": "electric field gradients and quadrupole couplings", "method": {"name": "r²SCAN", "program": "dft", "known_error": "In our tests on 74 crystals, 83 quadrupole couplings of various elements lay typically 10% from the measured ones, and within 25% four times in five, though small ones can be far off."}, "notes": ["The gradients are for atoms at rest. Vzz is the tensor's principal value of largest size. A coupling is the size of eQVzz/h, for the isotope's tabulated quadrupole moment Q (Stone, IAEA, INDC(NDS)-0833, 2021). A site's number counts its element's sites in the structure's order."], "caution": "Some of these results are doubtful; see the notes after them.", "values": {"sites": {"Ca1": {"Vzz_1e21_V_per_m2": 1.14, "asymmetry": 0.05, "isotope": "43Ca", "quadrupole_coupling_size_MHz": 1.13, "highest_NQR_line_MHz": 0.242}, "Ca2": {"Vzz_1e21_V_per_m2": 0.72, "asymmetry": 0.38, "isotope": "43Ca", "quadrupole_coupling_size_MHz": 0.713, "highest_NQR_line_MHz": 0.15}, "Ca3": {"Vzz_1e21_V_per_m2": -0.74, "asymmetry": 0.04, "isotope": "43Ca", "quadrupole_coupling_size_MHz": 0.727, "highest_NQR_line_MHz": 0.156}, "Ca4": {"Vzz_1e21_V_per_m2": -1.31, "asymmetry": 0.68, "isotope": "43Ca", "quadrupole_coupling_size_MHz": 1.3, "highest_NQR_line_MHz": 0.264}, "Ca5": {"Vzz_1e21_V_per_m2": 1.37, "asymmetry": 0.07, "isotope": "43Ca", "quadrupole_coupling_size_MHz": 1.35, "highest_NQR_line_MHz": 0.29}, "Mg": {"Vzz_1e21_V_per_m2": -0.66, "asymmetry": 0.28, "isotope": "25Mg", "quadrupole_coupling_size_MHz": 3.17, "highest_NQR_line_MHz": 0.937}, "Al": {"Vzz_1e21_V_per_m2": -1.35, "asymmetry": 0.07, "Vzz_axis": "along a", "isotope": "27Al", "quadrupole_coupling_size_MHz": 4.78, "highest_NQR_line_MHz": 1.43}}}, "structure": {"cell": {"a": 5.436, "b": 17.894, "c": 8.067}, "sites": [["Ca", "2a", 0, 0, 0], ["Ca", "2b", 0, 0.5, 0.164], ["Ca", "4d", 0, 0.1515, 0.6124], ["Ca", "4d", 0, 0.2111, 0.0913], ["Ca", "4d", 0, 0.3965, 0.7925], ["Mg", "4d", 0, 0.3438, 0.3845], ["Al", "2a", 0, 0, 0.3989]], "relaxed_in": "r²SCAN", "starting_structure": "a calculated one from the Alexandria database"}, "ground_state": {"method": "r²SCAN", "program": "dft", "energy_above_hull_meV_per_atom": 50, "magnetic_order": "none"}, "notes_on_the_results": {"notes": ["By Löwdin's projections, Al's p orbital along the axis of Vzz holds 1.10 electrons, and the two across it 1.02 each on average. These counts move charge from anions to cations, so they compare only between sites with like neighbours, and to about 0.03 electron. In our tests an imbalance of under 0.2 electron followed the gradient poorly.", "At Ca1, Ca2, Ca3, Ca4, Ca5 and Mg, a coarser mesh of k-points may change the gradient by up to a quarter, or by 0.04 × 10²¹ V/m² where it is small."]}, "run_times": {"this_property": ["r²SCAN single point with electric field gradients, 2 runs (11 atoms): 15 s (240 k-points) and 18 s (480 k-points) on 16 vCPUs (AMD EPYC).", "r²SCAN single point (11 atoms, 240 k-points): 19 s on 16 vCPUs (AMD EPYC).", "Together these used 14 vCPU-minutes."]}}